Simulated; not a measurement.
{"formula": "LaMgGe2", "space_group": "Pnma", "property": "electric field gradients and quadrupole couplings", "method": {"name": "r²SCAN", "program": "dft", "known_error": "In our tests on 74 crystals, 83 quadrupole couplings of various elements lay typically 10% from the measured ones, and within 25% four times in five, though small ones can be far off."}, "notes": ["The gradients are for atoms at rest. Vzz is the tensor's principal value of largest size. A coupling is the size of eQVzz/h, for the isotope's tabulated quadrupole moment Q (Stone, IAEA, INDC(NDS)-0833, 2021). A site's number counts its element's sites in the structure's order."], "caution": "Some of these results are doubtful; see the notes after them.", "values": {"sites": {"La": {"Vzz_1e21_V_per_m2": -6.66, "asymmetry": 0.37, "Vzz_axis": "along b", "isotope": "139La", "quadrupole_coupling_size_MHz": 33.2, "highest_NQR_line_MHz": 7.01}, "Mg": {"Vzz_1e21_V_per_m2": -0.51, "asymmetry": 0.57, "isotope": "25Mg", "quadrupole_coupling_size_MHz": 2.48, "highest_NQR_line_MHz": 0.703}, "Ge1": {"Vzz_1e21_V_per_m2": -12.4, "asymmetry": 0.13, "isotope": "73Ge", "quadrupole_coupling_size_MHz": 59.0, "highest_NQR_line_MHz": 9.81}, "Ge2": {"Vzz_1e21_V_per_m2": -7.04, "asymmetry": 0.69, "isotope": "73Ge", "quadrupole_coupling_size_MHz": 33.4, "highest_NQR_line_MHz": 5.34}}}, "structure": {"cell": {"a": 8.245, "b": 4.014, "c": 11.073}, "sites": [["La", "4c", 0.1222, 0.25, 0.1413], ["Mg", "4c", 0.4933, 0.25, 0.8931], ["Ge", "4c", 0.1739, 0.25, 0.8101], ["Ge", "4c", 0.2423, 0.25, 0.4442]], "relaxed_in": "r²SCAN", "starting_structure": "a calculated one from the Alexandria database"}, "ground_state": {"method": "r²SCAN", "program": "dft", "energy_above_hull_meV_per_atom": 53, "magnetic_order": "none"}, "notes_on_the_results": {"notes": ["At Mg, Ge1 and Ge2, a coarser mesh of k-points may change the gradient by up to a quarter, or by 0.04 × 10²¹ V/m² where it is small.", "The remaining notes are on the crystal's structure and ground state.", "Another structure of this formula, one built by analogy with a form of LaMgSi₂, in space group I4_1/amd, lies 44 meV per atom below the crystal."]}, "run_times": {"this_property": ["r²SCAN single point with electric field gradients, 2 runs (16 atoms): 21 s (264 k-points) and 49 s (528 k-points) on 16 vCPUs (Intel Xeon)."]}}